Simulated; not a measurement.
{"formula": "Li2CaAt4", "space_group": "C2/m", "property": "refractive index and optical absorption", "method": {"name": "r²SCAN with spin–orbit coupling, by independent particles, with the shift that would give HSE06's gap without the coupling, and without excitons, local fields or phonons", "program": "dft", "known_error": "In our tests it missed 15 measured gaps of compounds of Tl, Pb or Bi by 0.4 eV on average, mostly too low, and eight refractive indices were 4% too high."}, "notes": ["Each transition is smeared by 0.1 eV, which limits how well an onset is placed.", "The onsets rest on HSE06's gap, which is too narrow in such halides, and leave out excitons, which lower a real edge and so take back part of that error. In our tests on five, that gap lay from 1.5 eV under the measured edge of absorption to 0.3 above it.", "The remaining notes are on the crystal's structure and ground state.", "Nearly all the compounds of At from which the hull is built are copies of like elements' compounds, so a missing competing phase is likelier than usual.", "Spin–orbit coupling, left out unless a result names it, is strong in At. In our r²SCAN tests it raised four astatides' formation energies by 0.2 eV per At atom, lowered KAtF₄'s by as much, and narrowed the astatides' gaps by up to 0.9 eV.", "The gap in r²SCAN+rVV10 is typically 20 to 30% too narrow, by our tests.", "With spin–orbit coupling a gap in r²SCAN+rVV10 is usually too narrow, so it needn't be nearer the real one than the gap without."], "caution": "The crystal's structure or ground state is in some doubt; see the notes after the results.", "values": {"refractive_index_at_long_wavelengths": 2.18, "electronic_permittivity": 4.75, "refractive_index_at_589_nm": 2.32, "refractive_index_at_589_nm_by_polarisation": {"at 14° from c": 2.31, "along b": 2.32, "at 40° from a": 2.33}, "birefringence_at_long_wavelengths": 0.015, "birefringence_at_589_nm": 0.02, "abbe_number": null, "onset_of_direct_absorption_at_1_per_μm_eV": 2.84, "onset_above_band_gap_eV": 0.12, "onset_of_direct_absorption_at_10_per_μm_eV": 3.73, "direct_absorption_at_589_nm_per_μm": 0, "efficiency_of_an_ideal_solar_cell_0.5_μm_thick_by_direct_absorption_percent": 7.0}, "structure": {"cell": {"a": 16.214, "b": 4.505, "c": 7.605, "beta": 115.75}, "sites": [["Li", "4i", 0.2667, 0, 0.3158], ["Ca", "2a", 0, 0, 0], ["At", "4i", 0.1236, 0, 0.4601], ["At", "4i", 0.3651, 0, 0.0315]], "relaxed_in": "r²SCAN+rVV10", "starting_structure": "a guess, made by putting other elements into another crystal's structure, with its cell estimated from like compounds, by learned potentials and a fit to DFT's volumes"}, "ground_state": {"method": "r²SCAN+rVV10", "program": "dft", "energy_above_hull_meV_per_atom": 26, "magnetic_order": "none"}, "notes_on_the_results": {"notes": ["Every transition is moved up by 0.12 eV, which without the coupling would make the least direct gap 3.58 eV, as in HSE06. The coupling narrows r²SCAN's least direct gap by 0.86 eV, to 2.60 eV, which the shift makes 2.72 eV. It narrows r²SCAN's band gap by 0.86 eV, and the same change turns the 3.58 eV in HSE06 into 2.72 eV.", "The polarisations' onsets lie close together: their spread, from where one reaches 1 per μm to where all do, is 0.04 eV.", "Up to 10 eV, the mean ε₂, smoothed by 0.1 eV, has peaks of 6.3 at 5.2 eV and 6.4 at 6.5 eV.", "The mean index rises by 0.1349 from 656 to 486 nm, for an Abbe number of 9.8, which doesn't count, since the crystal absorbs at or near those wavelengths.", "Sunlight (AM1.5G) offers 3.8 mA/cm² above the band gap of 2.72 eV, of which a film 500 nm thick on a mirror, with no reflection at its front, absorbs 3.1. With only the radiative loss of a perfect absorber with that gap, a film's efficiency would be 7.0%.", "Without the coupling, by the same functional and shift, absorption would reach 1 per μm at 3.68 eV, which is 0.10 eV above its band gap of 3.58 eV; the spread between polarisations would be 0.12 eV; the index at 589 nm would be 2.23; the Abbe number would be 15.9; a film's efficiency would be 0.7%.", "The remaining notes are on the crystal's structure and ground state.", "The crystal's relaxation moved far from the starting structure.", "The crystal's relaxation began from a learned potential's guess, far from the starting structure, from which it couldn't be completed."]}, "run_times": {"this_property": ["r²SCAN single point, 2 runs (7 atoms): 10 s (45 k-points) and 25 s (160 k-points) on 4 vCPUs (Intel Xeon).", "r²SCAN single point with band energies, 2 runs (7 atoms, 45 k-points): 21 s (bands at 21 k-points) and 45 s (bands at 104 k-points) on 4 vCPUs (Intel Xeon).", "HSE06 single point with band energies (7 atoms, 36 k-points, bands at 4 k-points): 32 s on 16 vCPUs (Intel Xeon).", "r²SCAN+SOC single point with band energies (7 atoms, 45 k-points, with a search for the band edges over many further k-points): 4.4 min on 16 vCPUs (Intel Xeon).", "r²SCAN+SOC single point with independent-particle optics (7 atoms, 48 k-points, 1,296-point k-mesh for the optics, 96 empty bands): 34 min on 16 vCPUs (Intel Xeon).", "r²SCAN single point with independent-particle optics (7 atoms, 48 k-points, 1,296-point k-mesh for the optics, 48 empty bands): 3.1 min on 16 vCPUs (Intel Xeon).", "r²SCAN single point with independent-particle optics (7 atoms, 64 k-points, 48 empty bands, k·p interpolation between the k-points): 9.2 min on 4 vCPUs (Intel Xeon).", "Together these used 12 vCPU-hours."]}}